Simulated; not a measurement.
{"formula": "Ga2O3", "crystal": "α-Ga2O3", "space_group": "R-3c", "property": "how much a point defect lowers the lattice thermal conductivity", "of": {"defect": "P on Ga's site", "site": "12c (0, 0, 0.1448)", "charge": 2, "unpaired_electrons": 0, "guest's_distance_from_that_site_in_r²SCAN_Å": 0.16, "masses_amu": {"P": 31.0, "Ga": 69.7}, "1e20_per_cm3_as_percent_of_the_atoms": 0.097}, "series": ["Defects on Ga's site in α-Ga2O3, at a charge of +2, as scatterers of heat", "P on Ga's site in α-Ga2O3, at each charge, as a scatterer of heat", "P on Ga's site in different crystals, at a charge of +2, as a scatterer of heat"], "method": {"programs": "VASP 6.6.1 for the forces, phono3py 4.13 for three-phonon scattering and the Boltzmann equation, FourPhonon 1.3 for four-phonon scattering, and our own scripts for the sum over the three lowest branches, isotope scattering (by Tamura's formula), relaxations, force constants and T-matrix", "steps": ["The defect's spin and starting structure were taken from a separate search of ours in VASP, among several structures.", "It was relaxed in r²SCAN in supercells of 80 and 160 sites, and from r²SCAN's structure in HSE06 and in PBEsol in 80, each at that method's own lattice constants, in a uniform background charge. Its distances and stretching constants are given for the large supercell in r²SCAN, and for the small one in the other two.", "In each of those, force constants were calculated for the guest and its first neighbours, and for any far-moved or spin-bearing atoms and their neighbours, by moves of ±0.02 Å, with symmetry used for equivalent atoms. In r²SCAN's small supercell that was done for the nearest 11 atoms, out to about the second neighbours, and every method takes the outer ones' part from there. HSE06 and PBEsol take the change from the small supercell to the large one from r²SCAN. Further out, to about 8 Å, the change in the force constants comes from the defect's strain and the pure crystal's third-order constants.", "Each phonon's rate of scattering is the T-matrix's, which holds to all orders for one defect in an endless crystal (after Mingo and others, 2010). It's averaged over the defect's orientations, multiplied by the concentration, and added to the phonon's other rates. A rate that is given for a frequency is a weighted mean over the phonons within about 12% of it, each scaled to it as the fourth power (or within about 20% and as the square, for the pure crystal's). So near a sharp resonance it can be far from the rate at that very frequency. Mass and bonds interfere, so their separate parts don't add up to the whole. A resonance here is a frequency at which one scattering channel's phase shift rises through an odd multiple of π/2, where that channel scatters as strongly as it can. It may be sharp or very broad, and is counted only if the shift goes on by at least 0.1π before it falls back. The shifts are found with the crystal's spectrum smoothed over about 0.2% of its highest frequency, so a resonance that needs a sharper feature of that spectrum, such as a flat band's edge, isn't counted. In 200 tests on coarser grids of frequencies and wavevectors, 96% gave the same result within 3%. In the others the lowest resonance moved by up to 60%, or was found on only one grid.", "The pure crystal was relaxed in each method, at 0 K and with no thermal expansion. HSE06's was relaxed in r²SCAN with the hybrid's change in the forces and stress added, as found in a supercell of 80 atoms.", "Its harmonic force constants come from moving each atom by ±0.02 Å, in r²SCAN in a supercell of 160 atoms. HSE06's and PBEsol's are those, plus the method's own difference from r²SCAN in 80 atoms. Each supercell has one k-point, away from Γ, and a cutoff of 420 eV. The dipoles' long-range part has VASP's Born charges in PBEsol, and the electronic permittivity in r²SCAN from our DFT code. It's multiplied by 1.05 in HSE06 and 0.90 in PBEsol, as fitted to their distant force constants.", "Its third- and fourth-order constants were fitted to the forces in small, randomly shaken supercells, in r²SCAN and in PBEsol. HSE06 has no fit of its own. It takes r²SCAN's, with the third order multiplied by 0.96, the ratio of the two methods' cubic forces in one shaken supercell.", "The conductivity is the lattice's alone, with three-phonon, four-phonon and natural isotope scattering, and is a mean over directions unless one is named. Relaxation times were summed over a mesh of 2,535 wavevectors, except in the three lowest branches, which our own script summed over 6,000 distinct ones that crowd towards Γ. There the three- and four-phonon rates are interpolated, with the three-phonon ones near Γ calculated on meshes two and four times as fine. For longer waves than were calculated, both are taken to fall as the square of the frequency. What the full solution of the Boltzmann equation adds to the relaxation times' result was taken from a mesh of 441 wavevectors, and the tunnelling between branches was added."], "known_error": "This method missed our pass mark against measurements at 300 K. For 11 impurities that give few free carriers, r²SCAN's added thermal resistivity is typically off by a factor of 1.6, either way, where the mark was 1.5. The worst three are off by 2.5 to 3, and the conductivity itself typically by 22%. Of 21 pairs of their samples that differ clearly, 15 are in the right order. A twelfth impurity gave no result. No oxide is in that check. It's much worse for dopants that give free carriers. For five in Si, 3C-SiC and GaN, the measured added resistivity is typically four times r²SCAN's, and can be far more, probably because the carriers' own scattering is left out. So these values aren't those of a crystal with that many free carriers. The change in the force constants is cut off beyond the nearest atoms, in every method alike. Against r²SCAN's own forces for a frozen sound wave, on ten dopants, that put the bonds' part of the scattering off by about 10% in the middle of the acoustic band, and by a typical factor of 1.5 (2.7 at worst) at the lowest frequencies tested, either way. Against published calculations of 12 defects, r²SCAN's added resistivity is within 40% for nine. For three shallow dopants it's about two to four times smaller than theirs, which we haven't explained."}, "results": {"r²SCAN": {"mean_conductivity_at_300_K_without_free_carriers_W_per_m_K": {"pure": 16.2, "1e17 per cm³": 16.2, "1e18 per cm³": 16.2, "1e19 per cm³": 16.0, "1e20 per cm³": 14.8, "1e21 per cm³": 10.3}, "defects_per_cm3_that_lower_it_by": {"a tenth": 1.2e+20, "half": "over 1e21"}, "with_1e20_defects_per_cm3": {"fall_at_300_K_percent": 8.4, "added_thermal_resistivity_at_300_K_m_K_per_kW": 5.6, "conductivity_at_300_K_with_part_of_the_scattering_W_per_m_K": {"the change of mass alone": 15.9, "the change of the bonds alone": 14.9}, "other_conductivities_W_per_m_K": {"across c, at 300 K": {"pure": 16.4, "with_defects": 15.1}, "along c, at 300 K": {"pure": 15.7, "with_defects": 14.3}, "at 200 K": {"pure": 28.0, "with_defects": 24.2}, "at 400 K": {"pure": 11.6, "with_defects": 10.9}, "at 600 K": {"pure": 7.45, "with_defects": 7.19}, "with boundaries that limit free paths to 20 nm, at 300 K": {"pure": 5.98, "with_defects": 5.47}, "with boundaries that limit free paths to 100 nm, at 300 K": {"pure": 9.24, "with_defects": 8.31}, "with boundaries that limit free paths to 1000 nm, at 300 K": {"pure": 13.1, "with_defects": 11.8}}, "below_which_half_of_the_heat_is_carried_by_relaxation_times_at_300_K": {"frequency_THz": {"pure": 2.6}, "free_path_nm": {"pure": 65}}, "mean_scattering_rates_of_phonons_at_300_K_per_ns": {"1.5 THz": {"by_the_defects": 0.8, "by_their_mass_alone": 0.071, "by_their_bonds_alone": 0.73, "in_the_pure_crystal": 40}, "2 THz": {"by_the_defects": 3.3, "by_their_mass_alone": 0.23, "by_their_bonds_alone": 3.1, "in_the_pure_crystal": 70}, "3 THz": {"by_the_defects": 38, "by_their_mass_alone": 1.3, "by_their_bonds_alone": 48, "in_the_pure_crystal": 180}, "4 THz": {"by_the_defects": 75, "by_their_mass_alone": 6.9, "by_their_bonds_alone": 77, "in_the_pure_crystal": 370}, "6 THz": {"by_the_defects": 82, "by_their_mass_alone": 29, "by_their_bonds_alone": 71, "in_the_pure_crystal": 420}, "8 THz": {"by_the_defects": 110, "by_their_mass_alone": 40, "by_their_bonds_alone": 97, "in_the_pure_crystal": 850}}}, "lowest_resonance": {"frequency_THz": 3.5}, "the_guest's_neighbours": [{"to": "3 O", "distance_Å": 1.68, "stretching_constant_eV_per_Å2": 8.0}, {"to": "3 O", "stretching_constant_eV_per_Å2": -1.4}], "Ga's_neighbours_in_the_pure_crystal": [{"to": "3 O", "distance_Å": 1.93, "stretching_constant_eV_per_Å2": 6.8}, {"to": "3 O", "distance_Å": 2.07, "stretching_constant_eV_per_Å2": 1.5}], "principal_stiffnesses_against_moving_that_atom_alone_eV_per_Å2": {"P": [27.9, 32.5, 32.5], "Ga in the pure crystal": [15.2, 19.5, 19.5]}}, "HSE06": {"mean_conductivity_at_300_K_without_free_carriers_W_per_m_K": {"pure": 14.6, "1e17 per cm³": 14.6, "1e18 per cm³": 14.6, "1e19 per cm³": 14.4, "1e20 per cm³": 13.3, "1e21 per cm³": 9.25}, "defects_per_cm3_that_lower_it_by": {"a tenth": 1.2e+20, "half": "over 1e21"}, "with_1e20_defects_per_cm3": {"fall_at_300_K_percent": 8.4, "added_thermal_resistivity_at_300_K_m_K_per_kW": 6.3, "conductivity_at_300_K_with_part_of_the_scattering_W_per_m_K": {"the change of mass alone": 14.3, "the change of the bonds alone": 13.4}, "other_conductivities_W_per_m_K": {"across c, at 300 K": {"pure": 14.7, "with_defects": 13.5}, "along c, at 300 K": {"pure": 14.4, "with_defects": 13.1}, "at 200 K": {"pure": 24.8, "with_defects": 21.4}, "at 400 K": {"pure": 10.4, "with_defects": 9.83}, "at 600 K": {"pure": 6.83, "with_defects": 6.59}, "with boundaries that limit free paths to 20 nm, at 300 K": {"pure": 5.68, "with_defects": 5.21}, "with boundaries that limit free paths to 100 nm, at 300 K": {"pure": 8.57, "with_defects": 7.72}, "with boundaries that limit free paths to 1000 nm, at 300 K": {"pure": 11.9, "with_defects": 10.8}}, "below_which_half_of_the_heat_is_carried_by_relaxation_times_at_300_K": {"frequency_THz": {"pure": 2.6}, "free_path_nm": {"pure": 58}}, "mean_scattering_rates_of_phonons_at_300_K_per_ns": {"1.5 THz": {"by_the_defects": 0.96, "by_their_mass_alone": 0.074, "by_their_bonds_alone": 0.89, "in_the_pure_crystal": 47}, "2 THz": {"by_the_defects": 4.1, "by_their_mass_alone": 0.24, "by_their_bonds_alone": 4.0, "in_the_pure_crystal": 82}, "3 THz": {"by_the_defects": 57, "by_their_mass_alone": 1.4, "by_their_bonds_alone": 69, "in_the_pure_crystal": 220}, "4 THz": {"by_the_defects": 82, "by_their_mass_alone": 7.1, "by_their_bonds_alone": 82, "in_the_pure_crystal": 420}, "6 THz": {"by_the_defects": 86, "by_their_mass_alone": 29, "by_their_bonds_alone": 74, "in_the_pure_crystal": 470}, "8 THz": {"by_the_defects": 110, "by_their_mass_alone": 38, "by_their_bonds_alone": 100, "in_the_pure_crystal": 980}}}, "lowest_resonance": {"frequency_THz": 3.3}, "the_guest's_neighbours": [{"to": "3 O", "distance_Å": 1.68, "stretching_constant_eV_per_Å2": 8.4}, {"to": "3 O", "stretching_constant_eV_per_Å2": -0.4}], "Ga's_neighbours_in_the_pure_crystal": [{"to": "3 O", "distance_Å": 1.92, "stretching_constant_eV_per_Å2": 6.3}, {"to": "3 O", "distance_Å": 2.08, "stretching_constant_eV_per_Å2": 1.1}], "principal_stiffnesses_against_moving_that_atom_alone_eV_per_Å2": {"P": [31.1, 35.0, 35.0], "Ga in the pure crystal": [14.7, 19.1, 19.1]}}, "PBEsol": {"mean_conductivity_at_300_K_without_free_carriers_W_per_m_K": {"pure": 15.1, "1e17 per cm³": 15.1, "1e18 per cm³": 15.1, "1e19 per cm³": 15.0, "1e20 per cm³": 13.9, "1e21 per cm³": 9.78}, "defects_per_cm3_that_lower_it_by": {"a tenth": 1.3e+20, "half": "over 1e21"}, "with_1e20_defects_per_cm3": {"fall_at_300_K_percent": 7.9, "added_thermal_resistivity_at_300_K_m_K_per_kW": 5.7, "conductivity_at_300_K_with_part_of_the_scattering_W_per_m_K": {"the change of mass alone": 14.8, "the change of the bonds alone": 13.9}, "other_conductivities_W_per_m_K": {"across c, at 300 K": {"pure": 15.4, "with_defects": 14.2}, "along c, at 300 K": {"pure": 14.4, "with_defects": 13.2}, "at 200 K": {"pure": 26.0, "with_defects": 22.7}, "at 400 K": {"pure": 10.8, "with_defects": 10.2}, "at 600 K": {"pure": 6.99, "with_defects": 6.76}, "with boundaries that limit free paths to 20 nm, at 300 K": {"pure": 5.72, "with_defects": 5.25}, "with boundaries that limit free paths to 100 nm, at 300 K": {"pure": 8.75, "with_defects": 7.91}, "with boundaries that limit free paths to 1000 nm, at 300 K": {"pure": 12.3, "with_defects": 11.2}}, "below_which_half_of_the_heat_is_carried_by_relaxation_times_at_300_K": {"frequency_THz": {"pure": 2.5}, "free_path_nm": {"pure": 62}}, "mean_scattering_rates_of_phonons_at_300_K_per_ns": {"1.5 THz": {"by_the_defects": 0.8, "by_their_mass_alone": 0.082, "by_their_bonds_alone": 0.71, "in_the_pure_crystal": 43}, "2 THz": {"by_the_defects": 3.3, "by_their_mass_alone": 0.27, "by_their_bonds_alone": 3.1, "in_the_pure_crystal": 75}, "3 THz": {"by_the_defects": 44, "by_their_mass_alone": 1.6, "by_their_bonds_alone": 53, "in_the_pure_crystal": 200}, "4 THz": {"by_the_defects": 70, "by_their_mass_alone": 8.4, "by_their_bonds_alone": 71, "in_the_pure_crystal": 380}, "6 THz": {"by_the_defects": 85, "by_their_mass_alone": 29, "by_their_bonds_alone": 74, "in_the_pure_crystal": 420}, "8 THz": {"by_the_defects": 110, "by_their_mass_alone": 36, "by_their_bonds_alone": 100, "in_the_pure_crystal": 940}}}, "lowest_resonance": {"frequency_THz": 3.3}, "the_guest's_neighbours": [{"to": "3 O", "distance_Å": 1.69, "stretching_constant_eV_per_Å2": 7.6}, {"to": "3 O", "stretching_constant_eV_per_Å2": -0.3}], "Ga's_neighbours_in_the_pure_crystal": [{"to": "3 O", "distance_Å": 1.93, "stretching_constant_eV_per_Å2": 6.1}, {"to": "3 O", "distance_Å": 2.08, "stretching_constant_eV_per_Å2": 1.3}], "principal_stiffnesses_against_moving_that_atom_alone_eV_per_Å2": {"P": [27.6, 31.4, 31.4], "Ga in the pure crystal": [13.8, 18.0, 18.0]}}}, "structure": {"host": {"cell_in_Å": {"r²SCAN": {"a": 4.996, "c": 13.465}, "HSE06": {"a": 4.986, "c": 13.454}, "PBEsol": {"a": 5.004, "c": 13.452}}, "sites_in_r²SCAN": [["Ga", "12c", 0.0, 0.0, 0.1448], ["O", "18e", 0.3033, 0.0, 0.25]], "starting_structure": "a measured one from the Crystallography Open Database"}, "the_guest's_place_in_r²SCAN_as_fractions_of_the_cell": [0.0, 0.0, 0.157], "nearby_atoms_in_r²SCAN_in_Å_from_the_guest_with_x_along_a_and_y_in_the_plane_of_a_and_b": [["P", 0.0, 0.0, 0.0], ["O", 0.78, 1.24, -0.81], ["O", -1.47, 0.05, -0.81], ["O", 0.69, -1.29, -0.81], ["O", 1.4, 0.01, 1.19], ["O", -0.71, 1.2, 1.19], ["O", -0.69, -1.21, 1.19], ["Ga", 0.0, 0.0, 2.81], ["Ga", -2.51, 1.46, 0.42], ["Ga", -0.01, -2.9, 0.42], ["Ga", 2.51, 1.44, 0.42]]}, "notes": {"on all the methods": ["These values are for this defect alone, spread at random, with no clusters or precipitates. The higher concentrations may be far more than the crystal can dissolve.", "A charged defect comes with free carriers or with other defects that balance its charge, and their own scattering is left out, as is any heat that carriers conduct. For a shallow dopant, the free carriers can scatter more than the dopant does.", "The charge's pull on the ions is included only within the supercell. In 16 tests in r²SCAN, carrying it on to 11 Å by Coulomb's law typically raised the added resistivity by about 10% (from −4 to +21%), so it's probably a little low here, unless other charges screen that pull. The rates at the lowest frequencies typically rose by half, and at most nearly threefold, while some others fell. In 56 more tests it moved the lowest resonance by over 10% in about a tenth, and at most by a factor of two.", "Spin–orbit coupling is left out.", "In r²SCAN, the added resistivity at 1e20 per cm³ changes by 1.1% without the finest mesh of wavevectors, by relaxation times, and by 3.5% if the second neighbours' own force constants come from the strain alone.", "One of the pure crystal's shear moduli can be found from its long waves in two ways, which elasticity requires to agree. As speeds of sound, they differ by 13% in r²SCAN, probably from errors in the supercell's most distant force constants. ", "The pure crystal's own force constants and scattering rates were calculated once beforehand, in 842 core-hours, which the runs below leave out.", "VASP prints its BRMIX warning once in a charged cell's first, rough run, since that starts from neutral atoms' density. That one is harmless."]}, "run_times": ["r²SCAN relaxation in VASP (80 atoms): 1,385 s on 16 vCPUs (AMD EPYC).", "r²SCAN force constants in VASP, 2 runs (80 atoms): 938 to 4,446 s each on 16 vCPUs (AMD EPYC).", "the change in the force constants, and the supercell's stability, 4 runs: 2 s each on 4 vCPUs (AMD EPYC, Intel Xeon).", "r²SCAN relaxation in VASP (160 atoms): 1,515 s on 32 vCPUs (AMD EPYC).", "r²SCAN force constants in VASP, 3 runs (160 atoms): 1,754 to 1,861 s each on 32 vCPUs (AMD EPYC, Intel Xeon).", "the T-matrix, and the Boltzmann equation in phono3py, 3 runs: 164 to 436 s each on 16 vCPUs (AMD EPYC, Intel Xeon).", "the scattering's phase shifts, for any resonances, 3 runs: 59 to 84 s each on 16 vCPUs (AMD EPYC, Intel Xeon).", "HSE06 relaxation in VASP (80 atoms): 1,208 s on 32 vCPUs (Intel Xeon).", "HSE06 force constants in VASP, 3 runs (80 atoms): 2,072 to 2,513 s each on 32 vCPUs (AMD EPYC).", "PBEsol relaxation in VASP (80 atoms): 203 s on 16 vCPUs (AMD EPYC).", "PBEsol force constants in VASP (80 atoms): 827 s on 16 vCPUs (Intel Xeon)."]}